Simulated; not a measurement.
{"formula": "Rb2BaZn2S4", "space_group": "C2/m", "property": "band gap", "method": {"name": "HSE06, without phonons or spin–orbit coupling, but for the values that name the coupling", "program": "dft", "known_error": "In our tests on 150 semiconductors to which it gave 1 to 4 eV, HSE06 missed the measured gap by 0.3 eV on average, and was up to about 1 eV too narrow in ionic ones."}, "notes": ["Coordinates of k are in the reciprocal axes of the conventional cell."], "values": {"band_gap_eV": 3.05, "gap_type": "indirect", "valence_top_at": "zone-boundary point k = (1, 0, −0.5)", "conduction_bottom_at": "Γ", "least_direct_gap_eV": 3.1, "least_direct_gap_at": "Γ", "band_gap_with_spin_orbit_eV": 3.05}, "structure": {"cell": {"a": 16.341, "b": 4.109, "c": 8.309, "beta": 115.06}, "sites": [["Rb", "4i", 0.1234, 0, 0.5586], ["Ba", "2a", 0, 0, 0], ["Zn", "4i", 0.3271, 0, 0.0357], ["S", "4i", 0.2137, 0, 0.1464], ["S", "4i", 0.4715, 0, 0.2473]], "relaxed_in": "r²SCAN+rVV10", "starting_structure": "a calculated one from the Alexandria database"}, "ground_state": {"method": "r²SCAN+rVV10", "program": "dft", "energy_above_hull_meV_per_atom": 45, "band_gap_eV": 2.37, "magnetic_order": "none"}, "notes_on_the_results": {"notes": ["Spin–orbit coupling doesn't change the gap in r²SCAN on this structure, and so is taken not to change HSE06's."]}, "run_times": {"this_property": ["HSE06 single point with band energies (9 atoms, 48 k-points, bands at 5 k-points): 13 s on 16 vCPUs (AMD EPYC).", "r²SCAN single point, 2 runs (9 atoms): 11 s (48 k-points) and 19 s (160 k-points) on 4 vCPUs (Intel Xeon).", "r²SCAN single point with band energies, 2 runs (9 atoms, 48 k-points): 12 s (bands at 21 k-points) and 23 s (bands at 85 k-points) on 4 vCPUs (Intel Xeon).", "r²SCAN+SOC single point with band energies (9 atoms, 48 k-points, with a search for the band edges over many further k-points): 22 s on 16 vCPUs (Intel Xeon).", "Together these used 14 vCPU-minutes.", "Of these, the runs added for a study of the band edges with spin–orbit coupling (methods run: r²SCAN, r²SCAN+SOC) used 10 vCPU-minutes.", "A calculation may also rest on runs that weren't added for it."]}}